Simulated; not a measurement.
{"formula": "ZrTa2", "space_group": "P6_3/mmc", "property": "Bader charges", "method": {"name": "r²SCAN, with Bader's analysis of the density", "program": "our DFT code", "known_error": "In our tests on over 100 crystals, our DFT code's and VASP's mean charges of an element differed by 0.01 e in the median, and by about 0.3 e at most, in perchlorates, where our DFT code's match a calculation with all the electrons."}, "notes": ["Sites are numbered by element in the order of the structure's list, and are given only where an element's atoms differ by 0.05 e or more.", "A Bader charge is not an oxidation state: in a salt it's usually smaller, and in an alloy it also counts how the atoms share the space.", "Our own script averages the atoms' charges, and gives any maximum of the density on a bond between two like atoms of a non-metal or metalloid to those atoms.", "Electrons between the atoms, as in an electride, count as an atom's unless the density has a maximum there.", "The values leave out spin–orbit coupling."], "values": {"mean_charges_e": {"Zr": 1.26, "Ta": -0.63}, "charges_of_unlike_sites_e": {"Ta1": -0.69, "Ta2": -0.61}, "mean_basin_volumes_Å3": {"Zr": 16.3, "Ta": 21.9}}, "structure": {"cell": {"a": 5.573, "c": 8.943}, "sites": [["Zr", "4f", "1/3", "2/3", 0.0634], ["Ta", "2a", 0, 0, 0], ["Ta", "6h", 0.8296, 0.6592, 0.25]], "relaxed_in": "r²SCAN", "starting_structure": "a calculated one from the Open Quantum Materials Database"}, "ground_state": {"method": "r²SCAN", "program": "our DFT code", "energy_above_hull_meV_per_atom": 62, "magnetic_order": "none"}, "run_times": {"this_property": ["Our DFT code, r²SCAN single point with Bader charges (12 atoms, 486 k-points): 51 s on 4 vCPUs (AMD EPYC)."]}}